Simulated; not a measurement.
{"formula": "K3V2Cl7", "space_group": "I4/mmm", "property": "magnetic ground state among collinear orders", "method": {"name": "r²SCAN+U+rVV10 (U = 1 eV on V)", "program": "dft", "known_error": "On oxides and halides with a U in our tests, it told rightly whether a magnet has a net moment or is an antiferromagnet in 158 of 184, missed measured ordered moments by 0.3 μB on average, and gave an order to 10 of 11 that really have none. Its competing phases and elements may have used any of our builds. Put on one zero, their energies agreed within 0.13 meV per atom in nine of ten, but about one magnetic run in fifty ended in another state."}, "notes": ["The moments are spins alone, and a site's is that within a sphere whose radius is about 0.4 of its atom's shortest bond.", "In our tests on five chlorides and bromides, the gap in r²SCAN with a U was up to 1.5 eV too narrow."], "caution": "Some of these results are doubtful; see the notes after them.", "values": {"magnetic_order": "antiferromagnetic", "kind_of_order_is_decided_in_this_method": true, "net_moment_μB_per_formula_unit": 0.0, "site_moments_μB": {"V": [2.47, -2.47]}, "list_of_orders": [{"order": "the ground state's order (spins opposed in all of the V–V pairs at 4.93 Å, all at 5.04 Å and half at 8.32 Å)", "energy_meV_per_magnetic_atom": -39}, {"order": "spins opposed in all of the V–V pairs at 4.93 Å, none at 5.04 Å and half at 8.32 Å", "energy_meV_per_magnetic_atom": -33}, {"order": "spins opposed in half of the V–V pairs at 4.93 Å, all at 5.04 Å and half at 8.32 Å", "energy_meV_per_magnetic_atom": -23}, {"order": "spins opposed in half of the V–V pairs at 4.93 Å, none at 5.04 Å and half at 8.32 Å", "energy_meV_per_magnetic_atom": -17.4}, {"order": "parallel spins", "energy_meV_per_magnetic_atom": 0}]}, "structure": {"cell": {"a": 4.918, "c": 25.226}, "sites": [["K", "2a", 0, 0, 0], ["K", "4e", 0, 0, 0.1815], ["V", "4e", 0, 0, 0.4006], ["Cl", "2b", 0, 0, 0.5], ["Cl", "4e", 0, 0, 0.3028], ["Cl", "8g", 0, 0.5, 0.0961]], "relaxed_in": "r²SCAN+U+rVV10 (U = 1 eV on V)", "starting_structure": "a calculated one from the Alexandria database"}, "ground_state": {"method": "r²SCAN+U+rVV10", "program": "dft", "energy_above_hull_meV_per_atom": 29}, "notes_on_the_results": {"notes": ["By their coarse meshes of k-points, the list's energies can be several meV off.", "Spins are opposed in all of the V–V pairs at 4.92 Å and in all at 5.02 Å. The pairs that Cl bridges at over 140° are V–Cl–V at 4.92 Å (176°) and 5.02 Å (180°), all opposed.", "This is the lowest state found from nine collinear starts. The list's distances and energies, per V, are from rougher runs with fewer k-points, on the structure relaxed from parallel spins. With the two compared states relaxed and with the full k-points, this state lies 41 meV per V below parallel spins. The list leaves out further states, from −6.3 up."]}}